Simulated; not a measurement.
{"material": "amorphous B₆₉Mg₂₁Si₁₀ oxide", "nominal_atomic_percent": {"B": 28.22, "Mg": 8.59, "O": 59.1, "Si": 4.09}, "how_its_cells_were_made": "The learned potential PET-MAD-S 1.6 cooled 6 melts of about 99 atoms (starting temperature 2800 to 3400 K) at 77 to 94 K/ps, with its pressure corrected to DFT's, to 45% of their starting temperature, and then to 300 K in a few ps. VASP, in r²SCAN+rVV10 without spin, then relaxed each glass's atoms and volume at 0 K. Springs kept the hot anions from pairing. So fast a quench leaves more disorder than a real glass has, and the composition may really crystallise or unmix.", "cell": "Number 1 of 6. One cell's values scatter about the glass's.", "atoms_in_the_cell": {"B": 28, "Mg": 9, "O": 59, "Si": 4}, "structure": {"method": "A learned potential's quench, last relaxed in r²SCAN+rVV10 by our DFT code.", "cubic_cell_side_angstrom": 10.512, "positions_angstrom": {"B": [[8.22, 9.69, 3.55], [3.34, 2.59, 6.99], [10.09, 9.59, 1.89], [9.61, 3.45, 5.33], [1.52, 2.54, 5.4], [5.83, 7.28, 5.53], [0.85, 0.66, 9.38], [7.64, 0.49, 10.05], [7.95, 8.8, 9.05], [6.63, 6.45, 1.65], [9.97, 10.12, 5.24], [5.68, 9.84, 3.57], [6.85, 4.15, 7.84], [4.77, 2.17, 1.06], [5.51, 4.43, 1.2], [9.71, 5.94, 5.95], [6.83, 1.84, 8.18], [4.13, 9.55, 9.45], [6.94, 5.76, 3.92], [0.41, 9.64, 7.62], [1.61, 0.55, 3.99], [5.74, 2.73, 6.16], [1.4, 6.77, 4.94], [3.96, 1.43, 9.15], [7.37, 3.33, 4.5], [3.45, 7.01, 6.32], [0.81, 3.34, 1.39], [3.6, 7.05, 8.73]], "Mg": [[1.98, 8.39, 2.72], [3.02, 5.73, 0.59], [9.47, 6.97, 3.11], [0.87, 6.67, 7.96], [4.41, 1.72, 4.13], [1.5, 8.57, 10.2], [8.48, 8.12, 6.27], [6.36, 10.09, 6.37], [2.63, 0.9, 1.37]], "O": [[3.61, 2.45, 8.31], [2.85, 6.72, 7.53], [2.25, 1.65, 4.58], [7.66, 9.14, 7.77], [4.29, 2.48, 6.03], [0.36, 0.22, 4.5], [4.4, 1.6, 2.22], [4.08, 6.16, 9.52], [6.66, 5.21, 1.1], [10.24, 9.42, 6.39], [9.37, 6.6, 7.35], [2.22, 10.32, 3.07], [1.68, 2.46, 1.81], [10.42, 1.53, 9.87], [6.68, 8.31, 5.49], [8.21, 7.5, 9.45], [4.35, 4.89, 1.67], [5.97, 7.49, 1.06], [0.89, 7.18, 3.77], [1.23, 6.61, 10.0], [9.98, 0.43, 1.77], [8.51, 2.71, 4.92], [0.7, 6.17, 5.96], [4.78, 9.11, 2.82], [4.74, 7.38, 6.38], [6.15, 2.74, 4.75], [6.02, 6.09, 4.87], [3.48, 8.45, 8.94], [2.05, 2.9, 6.6], [0.54, 8.82, 1.4], [4.14, 0.16, 8.64], [5.3, 0.01, 4.67], [6.76, 0.8, 9.04], [0.69, 0.4, 8.0], [9.64, 5.22, 9.5], [7.2, 5.4, 8.22], [6.99, 9.87, 3.07], [4.01, 1.67, 10.48], [3.2, 7.74, 1.32], [7.24, 6.68, 2.9], [6.0, 3.97, 6.8], [8.04, 1.45, 0.4], [0.63, 8.58, 8.38], [6.34, 1.57, 6.91], [9.02, 6.7, 5.0], [9.17, 9.0, 2.8], [1.19, 4.56, 0.8], [0.32, 2.95, 4.96], [4.69, 9.56, 0.18], [8.11, 9.72, 10.09], [2.75, 7.03, 5.15], [5.7, 3.11, 0.82], [1.78, 0.07, 10.16], [9.74, 6.26, 1.42], [7.47, 4.51, 3.82], [9.4, 4.56, 6.06], [7.32, 3.06, 8.53], [9.93, 3.1, 1.38], [8.62, 10.02, 4.85]], "Si": [[0.09, 5.7, 0.26], [9.61, 1.65, 0.77], [4.69, 8.4, 1.35], [8.55, 6.12, 8.7]]}}, "density": {"method": "The volume that VASP's r²SCAN+rVV10 gave after the learned potential's quench.", "known_error": "It was 4% from the measured density (root mean square) in 45 oxide glasses and dense films.", "g_per_cm3": 2.26}, "thermal_conductivity": {"method": "Calculated by the harmonic theory of Allen and Feldman, in r²SCAN+rVV10 without spin, by our plane-wave PAW DFT code. That relaxed the cell's atoms again at its volume, to 0.003 eV/Å, and found its force constants by perturbation theory, at 500 eV and Γ. They were interpolated to 4×4×4 wavevectors, with the long-ranged forces of the Born charges. A mode's diffusivity sums its couplings to the others by the heat flux, and we gave that sum's delta function a Gaussian's standard deviation of 1.8 meV, which is four spacings of the lower half of the modes. The modes have Bose–Einstein statistics, and the structure is frozen at every temperature. Anharmonicity, the long free paths of sound waves, any electrons' heat and a film's interfaces are left out.", "known_error": "It usually reads low, and it failed its check on films. For about 55 bulk oxide glasses at room temperature, it gave a median 0.8 of the measured value, and 0.65 to 1.1 for eight in ten. About a quarter of those were measured as diffusivities, which we multiplied by our own heat capacities. For 19 oxide and nitride films the median was 0.8 too, but that range was 0.5 to 1.6, and it predicted the changes between one laboratory's films no better than assuming none. In–Zn and In–Ga–Zn oxides read 0.45 to 0.75, and no oxide of Hf or Zr could be checked. Other temperatures are nearly unchecked, and the cold values can be much lower still, as Si₃N₄'s was at 100 K.", "at_300_k_w_per_m_k": 0.77, "along_x_y_and_z_at_300_k_w_per_m_k": [0.703, 0.797, 0.809], "by_temperature_w_per_m_k": {"100 K": 0.365, "150 K": 0.508, "200 K": 0.617, "250 K": 0.702, "300 K": 0.77, "400 K": 0.872, "500 K": 0.944, "600 K": 0.995}}, "dielectric_response": {"method": "Perturbation theory in r²SCAN+rVV10 by our DFT code, on a shifted 2×2×2 mesh, with the ions' part from the harmonic modes at Γ. One soft mode can dominate that part in a cell.", "known_error": "These weren't themselves checked against measurements. In 356 oxide cells both constants were a median 2% above those of a method in VASP, whose static constant erred by about 25% against measured oxides. That one was 1.6 to 1.8 times too high for five of nine films with much La or Zr, and only 0.4 to 0.6 of the four highest measured constants, those of Nb₂O₅, SrTa₂O₆, LaLuO₃ and a bismuth borate.", "electronic_dielectric_constant": 2.35, "static_dielectric_constant": 4.93, "mean_born_charges_e": {"B": 2.23, "Mg": 2.03, "O": -1.58, "Si": 3.19}}, "run_times": ["r²SCAN+rVV10 relaxation, perturbation theory with a field and Allen–Feldman sums in our DFT code (100 atoms): 341 s on 16 vCPUs (AMD EPYC)."]}